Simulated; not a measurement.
{"formula": "Tl3U3NpS8", "space_group": "R-3m", "property": "orbital make-up of the electronic states", "method": {"name": "r²SCAN+rVV10, with Löwdin's projections of the states", "program": "our DFT code", "known_error": "In our tests on 61 crystals, our DFT code and VASP agreed within 0.05 eV on a centre and 1 point on a share nine times in ten, but another choice of orbitals often changes a share by 10 to 60% of itself, and typically moves a centre by 0.1 eV, or by 0.3 for an early metal's d and 0.7 for a metal's p."}, "notes": ["Our DFT code projects the states on free atoms' orbitals, made orthogonal by Löwdin's method, and our own script averages over energy, so counts and shares are approximate.", "A shell's centre is the mean energy of the middle 80% of its filled states, over all its element's atoms, and its marks are the means around their 10% and 90% points. Its count includes its share of the bonds, so a formally empty shell has one too.", "In reality the 5f states of U and Np are much changed by spin–orbit coupling and by correlation, which are left out, so their figures are only a rough guide.", "Densities of states are of both spins, and are converged to about 5%, except beside narrow peaks and in dips. Those at the Fermi level are averaged over about 0.1 eV, so beside a steep edge they take in its tail.", "The rest of the states lies in shells that aren't named, such as most elements' outer s, or in no orbital, as between the atoms. Most metals' empty p shells aren't projected on, so their neighbours' counts and shares take in part of that weight.", "The d shells of U and Np are wide enough to take in part of the neighbours' states, so their weight in the filled states and at the Fermi level can be too high.", "These states are calculated without spin–orbit coupling, which would split Tl 6p.", "The remaining notes are on the crystal's structure and ground state.", "A partly filled 5f shell has several states in r²SCAN, and a calculation can end in one that is up to 0.1 eV per atom above the lowest, with another gap and another ranking of the magnetic orders.", "The ground state's moments on uranium and neptunium are the spins alone, without the orbital moments that spin–orbit coupling brings. The real moments on uranium and neptunium, and their order, may be quite different, or they may vanish.", "r²SCAN puts the filled 5f levels of uranium and neptunium too high and the empty ones too low, which can close a gap, and then makes its magnetic order unreliable.", "r²SCAN+rVV10 can give a metal moments that are too large, or that the real one lacks, and can choose the wrong order."], "caution": "The crystal's structure or ground state is in some doubt; see the notes after the results.", "structure": {"cell": {"a": 8.159, "c": 22.149}, "sites": [["Tl", "9d", 0.5, 0, 0.5], ["U", "9e", 0.5, 0, 0], ["Np", "3a", 0, 0, 0], ["S", "6c", 0, 0, 0.2661], ["S", "18h", 0.1652, 0.8348, 0.6003]], "relaxed_in": "r²SCAN+rVV10", "starting_structure": "a calculated one from the Alexandria database"}, "values": {"filled_shells": {"Tl 6s": {"electrons_per_atom": 1.9, "centre_eV": -5.68, "lower_mark_eV": -7.2, "upper_mark_eV": -2.6}, "Tl 6p": {"electrons_per_atom": 0.9, "centre_eV": null, "lower_mark_eV": null, "upper_mark_eV": -2.8}, "U 6d": {"electrons_per_atom": 2.2, "centre_eV": null, "lower_mark_eV": null, "upper_mark_eV": -2.2}, "U 5f": {"electrons_per_atom": 3.0, "centre_eV": -0.89, "lower_mark_eV": -3.3, "upper_mark_eV": -0.3}, "Np 6d": {"electrons_per_atom": 2.0, "centre_eV": null, "lower_mark_eV": null, "upper_mark_eV": -2.8}, "Np 5f": {"electrons_per_atom": 4.1, "centre_eV": -1.17, "lower_mark_eV": -2.7, "upper_mark_eV": -0.8}, "S 3p": {"electrons_per_atom": 4.5, "centre_eV": -3.78, "lower_mark_eV": -5.2, "upper_mark_eV": -2.7}}, "states_at_the_fermi_level_per_eV_per_atom": 0.23, "mean_states_per_eV_per_atom_in_ranges_from_the_fermi_level": {"−1.5 to 0 eV": 0.53, "−0.3 to 0 eV": 0.27, "0 to 0.3 eV": 0.2, "0 to 1.5 eV": 0.96}, "shares_at_the_fermi_level_percent": {"U 5f": 69, "U 6d": 11, "S 3p": 10, "Np 6d": 3, "Np 5f": 3, "Tl 6p": 2, "the rest": 3}, "states_at_the_fermi_level_per_eV_per_atom_of_its_element": {"Tl 6s": 0.0, "Tl 6p": 0.025, "U 6d": 0.12, "U 5f": 0.78, "Np 6d": 0.1, "Np 5f": 0.099, "S 3p": 0.044}}, "ground_state": {"method": "r²SCAN+rVV10", "program": "our DFT code", "energy_above_hull_meV_per_atom": 53, "magnetic_order": "ferromagnetic", "kind_of_order_is_decided_in_this_method": false}, "notes_on_the_results": {"notes": ["Part of Tl 6p lies far down, among the s bands, which pull its lower mark down to −13.3 eV, and can pull its centre too, which comes out at −5.45 eV, so neither is given as a value.", "Part of U 6d lies far down, among the s bands, which pull its lower mark down to −13.5 eV, and can pull its centre too, which comes out at −5.36 eV, so neither is given as a value.", "Part of Np 6d lies far down, among the s bands, which pull its lower mark down to −13.5 eV, and can pull its centre too, which comes out at −5.40 eV, so neither is given as a value.", "Energies are from the Fermi level, and states are counted down to −12 eV, or −17 for Tl 6s, Tl 6p, U 6d, Np 6d and S 3p. A shell may have gaps between its marks, so its centre is a mean and needn't be a level. Weight in a distant band can pull a mark far out, and the centre too.", "Within 1.5 eV of the Fermi level the density of states, per eV and atom and averaged over about 0.1 eV, is highest (2.07) at the upper end of that range. Unaveraged, it is under 0.002, as in a gap or a very light band, from about −1.93 to −1.18 eV.", "The remaining notes are on the crystal's structure and ground state.", "The magnetic order is undecided, since the lowest states are too close to rank with confidence.", "Spin–orbit coupling takes the ground state's density of states at the Fermi level from 0.23 to 0.36 per eV per atom."]}, "run_times": {"this_property": ["Our DFT code, r²SCAN+rVV10 single point with density of states (15 atoms, 6×6×6 k-mesh, 10×10×10 k-mesh for the density of states, spin-polarised): 4.9 min on 16 vCPUs (Intel Xeon)."]}}